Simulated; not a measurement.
{"formula": "Ca2RhPtN", "space_group": "P4/mmm", "property": "optical response and colour of a metal", "method": {"name": "r²SCAN", "program": "dft", "known_error": "In our tests on 21 metals, its reflectance near 633 nm missed the measured one by 4 percentage points in the median, but by 19 to 28 in copper, TiN and AuAl₂, and in an earlier test by 38 in VN."}, "notes": ["The spectrum is that of independent particles, without local fields or spin–orbit coupling. The free electrons' damping isn't calculated, but taken as 0.1 eV. The transitions between bands are smeared by 0.1 eV, and their lifetimes, which would smooth peaks and dips, are left out.", "A reflectance is a flat surface's at normal incidence, and the colour is that of its mirror reflection in daylight. They and ε are means over polarisations. The film is free-standing and has that mean ε, and the sunlight is AM1.5G. The sphere is far smaller than the wavelength, and a value for a range is a mean over photon energy.", "The lowest plasmon is taken as the first energy at which ε₁ rises through zero with an ε₂ under 2, or under 5 if that zero is sharp. The strongest peak of energy loss can lie far higher."], "structure": {"cell": {"a": 4.958, "c": 3.722}, "sites": [["Ca", "2e", 0, 0.5, 0.5], ["Rh", "1a", 0, 0, 0], ["Pt", "1c", 0.5, 0.5, 0], ["N", "1b", 0, 0, 0.5]], "relaxed_in": "r²SCAN", "starting_structure": "a calculated one from the Alexandria database"}, "values": {"unscreened_plasma_energy_of_free_electrons_eV": 4.44, "least_unscreened_plasma_energy_over_polarisations_eV": 2.81, "polarisation_of_plasmon_and_onset": "along c", "lowest_plasmon_eV": 7.19, "interband_onset_eV": null, "reflectance_percent": {"450 nm": 52, "550 nm": 61, "633 nm": 65, "650 nm": 65}, "permittivity_at_633_nm": {"ε1": -10, "ε2": 15}, "interband_ε2": {"0.5 eV": 40, "0.75 eV": 31, "1 eV": 32, "1.25 eV": 25, "1.5 eV": 23, "2 eV": 14, "3 eV": 6.3, "5 eV": 3.6}, "plasmonic_quality_−ε1/ε2_at_633_nm": 0.68, "colour_CIELAB": {"L*": 82, "a*": 1, "b*": 8, "C*": 8}, "sunlight_absorbed_by_an_opaque_piece_percent": 38, "daylight_through_a_10_nm_film_percent": 36, "width_of_hyperbolic_range_eV": 0.0, "absorption_of_a_small_sphere_in_water_um2_per_um3": {"400 to 700 nm": 27, "700 to 1350 nm": 5.1}, "mean_interband_ε2_from_800_to_2500_nm": 29}, "ground_state": {"method": "r²SCAN", "program": "dft", "energy_above_hull_meV_per_atom": 86, "magnetic_order": "none"}, "notes_on_the_results": {"notes": ["The free electrons' plasma energy is 4.44 eV (2.8 across c and 6.6 along c). The plasmon is given for light polarised along c, where the crystal conducts best. That polarisation's ε₁ first rises through zero at 4.57 eV, but with an ε₂ of 4.9 that is too damped to count as a plasmon. With such a loss a zero counts only if its width is under a fifth of its energy, and this one's width is 3.45 eV. The lowest zero that is sharp, or has little loss, is the plasmon at 7.19 eV. By axis, the lowest plasmons are: none under 8 eV (a zero at 0.57 eV is too damped) across c and 7.19 eV (a zero at 4.57 eV is too damped) along c.", "Up to 8 eV, the mean ε₂ of the transitions between bands has a local peak of 4.5 at 6.4 eV. For light polarised along c, the ε₂ of the transitions between bands is already over 1 at 0.3 eV, the lowest energy that is looked at, so no onset is given. A clear window, in which it stays under 1 just above the plasmon, is looked for only where the plasmon lies under 5 eV.", "At 633 nm, by axis, ε is −6.0 + 16i across c and −18 + 13i along c. Depending on the polarisation, it reflects 59% across c and 78% along c, a contrast of 19 points.", "Between 0.5 and 5 eV, a small sphere of it in water absorbs with its most prominent peak at 4.36 eV, where its cross-section for each volume is 70 μm² per μm³ and ε is −0.77 + 4.7i for the polarisation that absorbs most. The sphere's plasmon needs ε₁ near −3.5 and a small ε₂.", "From 5.89 eV to 7.18 eV, ε₁ is negative for one polarisation and positive for another, and that is the widest of several such stretches. But to count as hyperbolic it has to be larger in size than ε₂ in both, and no such range is 0.05 eV wide. Within that stretch it comes nearest at 6.16 eV, where ε is 1.8 + 4.3i across c and −0.93 + 4.5i along c."]}, "run_times": {"this_property": ["r²SCAN single point with independent-particle optics (5 atoms, 576 k-points, 288-point k-mesh for the optics, 79 bands, k·p interpolation between the k-points): 36 s on 4 vCPUs (AMD EPYC)."]}}